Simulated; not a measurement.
{"formula": "SrAl12O19", "space_group": "P6_3mc", "property": "effective masses", "method": {"name": "r²SCAN without spin–orbit coupling or phonons, as the bare bands' conductivity masses, averaged over each edge's carriers at 300 K", "program": "The DFT code and BoltzTraP2 26.3.1", "known_error": "In our tests against HSE06 with spin–orbit coupling, r²SCAN's mean masses were 8% off for the electrons of 12 semiconductors and 13% off for the holes of nine, which were mostly too light."}, "notes": ["A carrier's mass is the harmonic mean over directions.", "The distance to the next band is the least at one k-point, among the states within 0.1 eV of the edge.", "Values are capped at 50 mₑ. A heavier mass is only rough, and the interpolation's noise can make it far too light.", "The remaining notes are on the crystal's structure and ground state.", "The gap in r²SCAN is typically 20 to 30% too narrow, by our tests."], "structure": {"cell": {"a": 5.567, "c": 22.023}, "sites": [["Sr", "2b", "1/3", "2/3", 0.0002], ["Al", "2a", 0, 0, 0.0132], ["Al", "2a", 0, 0, 0.2527], ["Al", "2b", "1/3", "2/3", 0.2807], ["Al", "2b", "1/3", "2/3", 0.4433], ["Al", "2b", "1/3", "2/3", 0.5621], ["Al", "2b", "1/3", "2/3", 0.7245], ["Al", "6c", 0.1676, 0.8324, 0.8612], ["Al", "6c", 0.1693, 0.8307, 0.1445], ["O", "2a", 0, 0, 0.1027], ["O", "2a", 0, 0, 0.3989], ["O", "2b", "1/3", "2/3", 0.1981], ["O", "2b", "1/3", "2/3", 0.8068], ["O", "6c", 0.1546, 0.8454, 0.7001], ["O", "6c", 0.1555, 0.8445, 0.3035], ["O", "6c", 0.1809, 0.8191, 0.5036], ["O", "6c", 0.4976, 0.5024, 0.1047], ["O", "6c", 0.4979, 0.5021, 0.9007]], "relaxed_in": "r²SCAN", "starting_structure": "a calculated one from the Alexandria database"}, "values": {"electron_mass_mₑ": 0.46, "electron_masses_by_direction_mₑ": {"in the ab plane": 0.42, "along c": 0.55}, "electron_density_of_states_mass_mₑ": 0.45, "effective_density_of_conduction_states_at_300_K_per_cm3": 7.7e+18, "conduction_bottom_at": "Γ", "distance_to_the_next_conduction_band_eV": 0.07, "hole_mass_mₑ": 1.8, "hole_masses_by_direction_mₑ": {"in the ab plane": 1.2, "along c": "over 50"}, "hole_density_of_states_mass_mₑ": 2.6, "effective_density_of_valence_states_at_300_K_per_cm3": 1.1e+20, "valence_top_at": "Γ", "distance_to_the_next_valence_band_eV": 0.0}, "ground_state": {"method": "r²SCAN", "program": "dft", "energy_above_hull_meV_per_atom": 0, "magnetic_order": "none"}, "notes_on_the_results": {"notes": ["Holes, whose edge lies at Γ: 1.22 mₑ in the ab plane and 1300 along c, with a harmonic mean of 1.83. Their density-of-states mass, with all bands and valleys, is 2.62 mₑ. Two bands meet at the edge."]}, "run_times": {"this_property": ["r²SCAN single point with band energies, 6 runs (64 atoms, 16 k-points): from 23 s (bands at 20 k-points) to 2.8 min (bands at 320 k-points) on 16 vCPUs (AMD EPYC), summing to 6.7 min.", "r²SCAN single point with band energies (64 atoms, 16 k-points, bands at 1 k-point): 20 s on 4 vCPUs (AMD EPYC).", "BoltzTraP2, band interpolation and Boltzmann transport (64 atoms, 9 bands, 107 irreducible k-points): 9 s on 4 vCPUs (AMD EPYC).", "Together these used 1.8 vCPU-hours."]}}